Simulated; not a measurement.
{"formula": "K2Ag2ZrSe4", "space_group": "C222", "property": "orbital make-up of the electronic states", "method": {"name": "r²SCAN+rVV10, with Löwdin's projections of the states", "program": "our DFT code", "known_error": "In our tests on 61 crystals, our DFT code and VASP agreed within 0.05 eV on a centre and 1 point on a share nine times in ten, but another choice of orbitals often changes a share by 10 to 60% of itself, and typically moves a centre by 0.1 eV, or by 0.3 for an early metal's d and 0.7 for a metal's p."}, "notes": ["Our DFT code projects the states on free atoms' orbitals, made orthogonal by Löwdin's method, and our own script averages over energy, so counts and shares are approximate.", "A shell's centre is the mean energy of the middle 80% of its filled states, over all its element's atoms, and its marks are the means around their 10% and 90% points. Its count includes its share of the bonds, so a formally empty shell has one too.", "Energies are from the valence-band top, and states are counted down to −12 eV, or −17 for K 3p, Zr 4d and Se 4p. A shell may have gaps between its marks, so its centre is a mean and needn't be a level. Weight in a distant band can pull a mark far out, and the centre too.", "The shares of the highest filled and the lowest empty state are means over any states that are degenerate with them. Those within 0.3 eV can differ, since a flatter band nearby can outweigh that state.", "These states are calculated without spin–orbit coupling, which would split Se 4p.", "The remaining notes are on the crystal's structure and ground state.", "r²SCAN+rVV10 puts Cu's and Ag's filled d levels too high, so such a compound's gap is typically 0.6 to 1.1 eV too narrow, and can close."], "caution": "Some of these results are doubtful; see the notes after them.", "structure": {"cell": {"a": 6.131, "b": 13.587, "c": 6.113}, "sites": [["K", "4k", 0.25, 0.25, 0.2605], ["Ag", "2a", 0, 0, 0], ["Ag", "2c", 0.5, 0, 0.5], ["Zr", "2b", 0, 0.5, 0], ["Se", "8l", 0.235, 0.3864, 0.7652]], "relaxed_in": "r²SCAN+rVV10", "starting_structure": "a calculated one from the Open Quantum Materials Database"}, "values": {"filled_shells": {"K 3p": {"electrons_per_atom": 6.0, "centre_eV": -13.98, "lower_mark_eV": -14.1, "upper_mark_eV": -13.9}, "Ag 4d": {"electrons_per_atom": 9.8, "centre_eV": -3.72, "lower_mark_eV": -4.5, "upper_mark_eV": -1.7}, "Zr 4d": {"electrons_per_atom": 3.0, "centre_eV": null, "lower_mark_eV": null, "upper_mark_eV": -1.1}, "Se 4p": {"electrons_per_atom": 4.8, "centre_eV": -2.22, "lower_mark_eV": -4.3, "upper_mark_eV": -0.6}}, "shares_within_0.3_eV_of_the_valence_band_top_percent": {"Se 4p": 78, "Ag 4d": 16, "Zr 4d": 3, "the rest": 3}, "shares_within_0.3_eV_of_the_conduction_band_bottom_percent": {"Zr 4d": 28, "Se 4p": 11, "Ag 4d": 1, "the rest": 59}, "shares_of_the_highest_filled_state_percent": {"Se 4p": 87, "Ag 4d": 11, "the rest": 2}, "shares_of_the_lowest_empty_state_percent": {"Se 4p": 8, "Zr 4d": 3, "the rest": 89}}, "ground_state": {"method": "r²SCAN+rVV10", "program": "our DFT code", "energy_above_hull_meV_per_atom": 27, "magnetic_order": "none"}, "notes_on_the_results": {"notes": ["Part of Zr 4d lies far down, among the s bands, which pull its lower mark down to −7.9 eV, and can pull its centre too, which comes out at −2.47 eV, so neither is given as a value.", "The highest energy at which K 3p holds most of the states is −13.91 eV, and the next band begins 1.00 eV above that.", "The rest of the states lies in shells that aren't named, such as most elements' outer s, or in no orbital, as between the atoms. At the conduction-band bottom it is so large that the named shells are a poor description. Most metals' empty p shells aren't projected on, so their neighbours' counts and shares take in part of that weight."]}, "run_times": {"this_property": ["Our DFT code, r²SCAN+rVV10 single point with density of states (9 atoms, 100 k-points, 900-point k-mesh for the density of states): 51 s on 16 vCPUs (Intel Xeon)."]}}